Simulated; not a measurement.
{"formula": "Ca3AsCl3", "space_group": "Pm-3m", "property": "self-trapping of a carrier as a small polaron", "of": {"carrier": "electron"}, "method": {"name": "r²SCAN+rVV10 supercell at one k-point, searched from several distortions in PBEsol, with the carrier's self-interaction avoided by taking its energy from an orbital of the distorted, neutral cell and its forces from a run with a twentieth of it", "program": "VASP 6.6.1, with our DFT code for the permittivities", "known_error": "In 34 cases in oxides and halides, of which only three were free holes, it agreed with measurement on whether a carrier traps itself."}, "notes": ["A starting distortion around a single atom was calculated for Ca, and for no other element.", "The remaining notes are on the crystal's structure and ground state.", "The gap in r²SCAN+rVV10 is typically 20 to 30% too narrow, by our tests."], "values": {"trapping_energy_eV": 0.0}, "structure": {"cell": {"a": 5.716}, "sites": [["Ca", "3c", 0, 0.5, 0.5], ["As", "1b", 0.5, 0.5, 0.5], ["Cl", "3d", 0.5, 0, 0]], "relaxed_in": "r²SCAN+rVV10", "starting_structure": "a calculated one from the Materials Project"}, "ground_state": {"method": "r²SCAN+rVV10", "program": "our DFT code", "energy_above_hull_meV_per_atom": 0, "magnetic_order": "none"}, "notes_on_the_results": {"notes": ["The supercell has 56 atoms, and its images lie 11.4 Å apart. In that cell, at one k-point, VASP relaxed two starting distortions with PBEsol, in which none bound the electron, and then the likeliest of them with r²SCAN+rVV10. In r²SCAN+rVV10, at that k-point, the undistorted cell's lowest empty orbital is 94% on Ca, counting only what lies within spheres about the atoms, which would miss much of it if it is s-like.", "No self-trapped electron was found. From the likeliest starting structure it spread through the cell in both functionals, even when the forces that it exerts on the atoms were artificially increased. So the trapping energy is given as 0. A large polaron, wider than the cell, isn't ruled out."]}, "run_times": {"this_property": ["Our DFT code, r²SCAN single point, 2 runs (7 atoms): 3 s (54 k-points) and 5 s (256 k-points) on 4 vCPUs (Intel Xeon).", "Our DFT code, r²SCAN single point with band energies, 2 runs (7 atoms, 54 k-points): 3 s (bands at 3 k-points) and 6 s (bands at 36 k-points) on 4 vCPUs (Intel Xeon).", "Our DFT code, r²SCAN DFPT Γ-point phonons, permittivity and Born charges with their ground state (7 atoms, 5×5×5 k-mesh, 6×6×6 k-mesh for the field's response in a reduced basis): 52 s on 16 vCPUs (Intel Xeon).", "pydefect, finite-size charge corrections: 3 s on 4 vCPUs (AMD EPYC)."]}}